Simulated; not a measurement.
{"formula": "ScZr2P2", "space_group": "P4/mbm", "property": "electric field gradients and quadrupole couplings", "method": {"name": "r²SCAN", "program": "dft", "known_error": "In our tests on 74 crystals, 83 quadrupole couplings of various elements lay typically 10% from the measured ones, and within 25% four times in five, though small ones can be far off."}, "notes": ["The gradients are for atoms at rest. Vzz is the tensor's principal value of largest size. A coupling is the size of eQVzz/h, for the isotope's tabulated quadrupole moment Q (Stone, IAEA, INDC(NDS)-0833, 2021)."], "caution": "Some of these results are doubtful; see the notes after them.", "values": {"sites": {"Sc": {"Vzz_1e21_V_per_m2": -3.43, "asymmetry": 0.0, "Vzz_axis": "along c", "isotope": "45Sc", "quadrupole_coupling_size_MHz": 18.2, "highest_NQR_line_MHz": 3.91}, "Zr": {"Vzz_1e21_V_per_m2": -5.71, "asymmetry": 0.02, "isotope": "91Zr", "quadrupole_coupling_size_MHz": 24.3, "highest_NQR_line_MHz": 7.28}, "P": {"Vzz_1e21_V_per_m2": 1.43, "asymmetry": 0.64}}}, "structure": {"cell": {"a": 7.091, "c": 3.565}, "sites": [["Sc", "2a", 0, 0, 0], ["Zr", "4h", 0.1555, 0.6555, 0.5], ["P", "4g", 0.3565, 0.8565, 0]], "relaxed_in": "r²SCAN", "starting_structure": "a calculated one from the Alexandria database"}, "ground_state": {"method": "r²SCAN", "program": "dft", "energy_above_hull_meV_per_atom": 56, "magnetic_order": "none"}, "notes_on_the_results": {"notes": ["At Zr and P, a coarser mesh of k-points may change the gradient by up to a quarter, or by 0.04 × 10²¹ V/m² where it is small."]}, "run_times": {"this_property": ["r²SCAN single point with electric field gradients, 2 runs (10 atoms): 9 s (1,078 k-points) and 14 s (2,048 k-points) on 16 vCPUs (AMD EPYC)."]}}